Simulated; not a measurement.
{"formula": "Sr6ScRu2O12", "space_group": "C2/m", "property": "magnetic moments under pressure", "method": {"name": "r²SCAN, from cells of slightly less and more volume with the shape and atoms relaxed, at 0 K", "program": "dft", "known_error": "In our tests of r²SCAN on three strongly magnetic metals, the net moment's fall with pressure was within 12% of the measured one in two of them, but three times too small in YFe₂, and in 29 crystals whose d ln m/d ln V was 1 or more, another meta-GGA found no magnetic order in half, and typically differed by a factor of two in the rest."}, "notes": ["The remaining notes are on the crystal's structure and ground state.", "Without a U, r²SCAN can turn an insulating oxide or halide with moments into a metal.", "r²SCAN can give a metal moments that are too large, or that the real one lacks, and can choose the wrong order."], "caution": "The crystal's structure or ground state is in some doubt; see the notes after the results.", "values": {"log_moment_slope_with_log_volume": 0.07, "hydrostatic_bulk_modulus_GPa": 132}, "structure": {"cell": {"a": 16.791, "b": 5.599, "c": 6.883, "beta": 113.98}, "sites": [["Sr", "4i", 0.118, 0, 0.7122], ["Sr", "4i", 0.2124, 0, 0.2888], ["Sr", "4i", 0.4508, 0, 0.7108], ["Sc", "2a", 0, 0, 0], ["Ru", "4i", 0.3328, 0, 0.0015], ["O", "4e", 0.25, 0.25, 0], ["O", "4i", 0.0587, 0, 0.3334], ["O", "4i", 0.2805, 0, 0.6835], ["O", "4i", 0.3839, 0, 0.3171], ["O", "8j", 0.0855, 0.2583, -0.0025]], "relaxed_in": "r²SCAN", "starting_structure": "a guess, made by putting other elements into another crystal's structure, and relaxing or resizing it with learned potentials"}, "ground_state": {"method": "r²SCAN", "program": "dft", "energy_above_hull_meV_per_atom": 0, "magnetic_order": "ferromagnetic", "kind_of_order_is_decided_in_this_method": false}, "notes_on_the_results": {"notes": ["With 2% less and more volume (steps of 0.02 in ln V), and the shape and atoms relaxed, in the same magnetic order, the pressure changes by +2.77 and −2.51 GPa, which is a bulk modulus of 132 GPa. Each 1% of volume changes a by 0.33%, b by 0.34% and c by 0.33%, and the angles too.", "The integral of the spin density's size, which is 0.25 μB per atom, changes by −0.15% when squeezed and by +0.15% when stretched, so d ln m/d ln V is 0.07. The net moment doesn't change.", "The remaining notes are on the crystal's structure and ground state.", "The magnetic order is undecided, since the lowest states are too close to rank with confidence.", "The ground state leaves out spin–orbit coupling, which is strong on Ru, and can change or remove the moments, and with them the order and any gap."]}, "run_times": {"this_property": ["r²SCAN relaxation in a fixed cell, 9 runs (21 atoms, 315 k-points, spin-polarised): from 76 s (3 steps) to 2.1 min (5 steps) on 16 vCPUs (AMD EPYC), summing to 14 min."]}}